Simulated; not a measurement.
{"formula": "Rh2CuSn", "space_group": "Fm-3m", "property": "relaxed structure and ground state", "method": {"name": "r²SCAN", "program": "dft", "spin_orbit_shift_from": {"band gap": "r²SCAN+SOC", "formation energy": "r²SCAN+SOC"}, "in_general": "The crystal is relaxed with density functional theory in a plane-wave PAW code, using r²SCAN, a meta-GGA functional, with spin. DFT starts from a learned potential's guess (PET-MAD or PET-OMat) where that lies near the starting structure, and from the starting structure too where the guess goes far. A few collinear magnetic orders are tried wherever a moment survives, and the relaxation keeps the starting symmetry unless such an order lowers it. All this is at 0 K, for perfectly ordered crystals, without zero-point energy, spin–orbit coupling, a Hubbard U or long-range dispersion forces.", "caveats": ["Grey tin, the reference for Sn, really lies about 0.02 eV per atom below white tin, the metal (Mehl et al., arXiv:2010.07168), and r²SCAN makes that 0.13. So a metal's formation energy can be about 0.1 eV too high for each Sn atom, as our fit to measured intermetallics also finds, with a wide scatter. That changes its energy above competing phases only as far as elemental Sn is one of those competing phases."]}, "notes": ["Grey tin, the reference for Sn, really lies about 0.02 eV per atom below white tin, the metal (Mehl et al., arXiv:2010.07168), and r²SCAN makes that 0.13. So a metal's formation energy can be about 0.1 eV too high for each Sn atom, as our fit to measured intermetallics also finds, with a wide scatter. That changes its energy above competing phases only as far as elemental Sn is one of those competing phases."], "values": {"volume_Å3_per_atom": 14.56, "density_g_per_cm3": 11.06, "formation_energy_eV_per_atom": -0.368, "cohesive_energy_eV_per_atom": 4.88, "band_gap_eV": 0.0, "formation_energy_with_spin_orbit_eV_per_atom": -0.364, "band_gap_with_spin_orbit_eV": 0.0, "magnetic_order": "none"}, "structure": {"cell": {"a": 6.154}, "sites": [["Rh", "8c", 0.25, 0.25, 0.25], ["Cu", "4a", 0, 0, 0], ["Sn", "4b", 0.5, 0.5, 0.5]], "relaxed_in": "r²SCAN", "starting_structure": "a measured one from the Crystallography Open Database", "before_relaxation": {"space_group": "Fm-3m", "cell": {"a": 6.146}, "sites": [["Rh", "8c", 0.25, 0.25, 0.25], ["Cu", "4a", 0, 0, 0], ["Sn", "4b", 0.5, 0.5, 0.5]]}}, "measured": ["Measured at an unlisted temperature: a = 6.146 Å (Suits, Solid State Communications 18, 423, 1976; COD 1525353). The relaxed volume is 0.4% larger."], "notes_on_the_results": {"notes": ["Relaxed Rh₂CuSn: space group Fm-3m, 4 atoms in the primitive cell, 14.56 Å³ per atom, 11.06 g/cm³", "Neighbours: Rh has 4 Sn at 2.66 Å, 4 Cu at 2.66 Å and 6 Rh at 3.08 Å. Cu has 8 Rh at 2.66 Å and 6 Sn at 3.08 Å. Sn has 8 Rh at 2.66 Å and 6 Cu at 3.08 Å.", "Formation energy: −0.368 eV per atom, from fcc Rh (space group Fm-3m), fcc Cu (space group Fm-3m) and grey Sn (space group Fd-3m).", "Magnetism: no moments. No lower state came from starting with parallel spins.", "Band gap (r²SCAN): none, so it is a metal. The density of states at the Fermi level, averaged over about 0.1 eV, is 0.39 per eV per atom.", "In r²SCAN it is a metal with spin–orbit coupling and without it. The coupling hardly changes the density of states at the Fermi level.", "In r²SCAN the coupling raises the formation energy by 0.004 eV per atom, to −0.364."]}, "run_times": {"this_calculation": ["r²SCAN single point, 4 runs (4 atoms): from 5 s (8×8×8 k-mesh, light settings) to 7 s (8×8×8 k-mesh, spin-polarised, light settings) on 4 vCPUs (AMD EPYC), summing to 25 s.", "r²SCAN relaxation, 2 runs (4 atoms, 4 steps): 4 s (9×9×9 k-mesh) and 17 s (15×15×15 k-mesh) on 4 vCPUs (AMD EPYC).", "r²SCAN single point with band energies (4 atoms, 9×9×9 k-mesh, bands at 132 k-points): 4 s on 4 vCPUs (AMD EPYC).", "r²SCAN single point with density of states (4 atoms, 13×13×13 k-mesh): 4 s on 4 vCPUs (AMD EPYC).", "r²SCAN+SOC single point with density of states (4 atoms, 13×13×13 k-mesh): 8 s on 16 vCPUs (AMD EPYC).", "Together these used 5.7 vCPU-minutes."]}}